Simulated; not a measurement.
{"series": "on α-cristobalite SiO₂(101) with 4.9 single silanols per nm²: first M(NEtMe)₄ binds at O–H and loses NEtMe as HNEtMe; and in this step H₂O replaces the grafted group's NEtMe with OH, releasing HNEtMe", "what_changes": "the central atom M", "about": "These values are gathered from the members' own records, and the series may have further members that aren't given here. A pair of members is compared in the methods that have both. The methods disagree on it if two put it in opposite orders, each by more than any stated margin, and it's otherwise too close to tell if one is within that margin. Signs are counted likewise. A percentage is null where the mean size is within the margin. Agreement between methods doesn't show that they're right.", "quantities": [{"quantity": "the adsorption energy, in eV", "methods_and_checks": [{"for": ["Hf", "Zr"], "about": "Plane-wave PAW DFT on slabs in the DFT code, with no zero-point terms. A learned potential proposed the structures, r²SCAN+rVV10 converged them, and any other method is a single point on those. This sort of step missed our check against measurements. Against 4 measured apparent activation energies, of silanes with silica's OH and of water with Al–CH₃, with zero-point terms added, r²SCAN+rVV10 was off by 0.27 eV on average (31% of their mean size), and too low in 2. On the same structures the error was 0.26 eV (30%) in HSE06-D3(BJ), 0.28 eV (33%) in rev-vdW-DF2, 0.48 eV (56%) in RPBE. Of 5 differences over 0.3 eV between those cases, r²SCAN+rVV10 had the right sign in 3, and was off by 0.45 eV (55%) on average. One reference was measured in supercritical CO₂, and one is our slope through two measured rates. No barrier of a metal precursor, or on a nitride, was checked. As a rough test of energies, one molecule's ligand exchanges in r²SCAN+rVV10 released this share of a whole cycle's measured heat, which includes the film's condensation: 72% for Al₂O₃. RPBE has no dispersion term, so can put a state that dispersion binds, as it does a large adsorbed molecule, far too high. The methods' agreement is therefore also counted without it."}, {"for": ["V"], "about": "Plane-wave PAW DFT on slabs in the DFT code, with no zero-point terms. A learned potential proposed the structures, r²SCAN+rVV10 converged them, and any other method is a single point on those. This sort of step missed our check against measurements. Against 4 measured apparent activation energies, of silanes with silica's OH and of water with Al–CH₃, with zero-point terms added, r²SCAN+rVV10 was off by 0.27 eV on average (31% of their mean size), and too low in 2. On the same structures the error was 0.26 eV (30%) in HSE06-D3(BJ), 0.28 eV (33%) in rev-vdW-DF2, 0.48 eV (56%) in RPBE. Of 5 differences over 0.3 eV between those cases, r²SCAN+rVV10 had the right sign in 3, and was off by 0.45 eV (55%) on average. One reference was measured in supercritical CO₂, and one is our slope through two measured rates. No barrier of a metal precursor, or on a nitride, was checked. As a rough test of energies, one molecule's ligand exchanges in r²SCAN+rVV10 released this share of a whole cycle's measured heat, which includes the film's condensation: 72% for Al₂O₃. RPBE has no dispersion term, so can put a state that dispersion binds, as it does a large adsorbed molecule, far too high. The methods' agreement is therefore also counted without it. A value “on a cluster” is a hybrid's on the slab, corrected to the named method on a cluster that is cut from it, and so isn't independent of that hybrid's."}], "members": [{"member": "Hf", "note": "Its own record lists a doubt.", "r²SCAN+rVV10": -0.79, "HSE06-D3(BJ)": -0.74, "rev-vdW-DF2": -0.72, "RPBE": -0.26, "ωB97M-V": -0.73}, {"member": "V", "note": "Its own record lists a doubt.", "r²SCAN+rVV10": -0.68, "CCSD(T) on a cluster": -0.59, "HSE06-D3(BJ)": -0.65, "rev-vdW-DF2": -0.59, "RPBE": -0.22, "ωB97M-V": -0.59}, {"member": "Zr", "r²SCAN+rVV10": -0.79, "HSE06-D3(BJ)": -0.74, "rev-vdW-DF2": -0.72, "RPBE": -0.27, "ωB97M-V": -0.73}], "agreement": {"margin": 0.03, "all methods but RPBE and CCSD(T) on a cluster": {"on_each_member's_sign": {"agree": 3, "disagree": 0}, "on_each_pair's_order": {"agree": 2, "disagree": 0, "too_close_to_tell": 1}}, "all methods": {"on_each_member's_sign": {"agree": 3, "disagree": 0}, "on_each_pair's_order": {"agree": 2, "disagree": 0, "too_close_to_tell": 1}}, "HSE06-D3(BJ) against r²SCAN+rVV10": {"on_each_member's_sign": {"agree": 3, "disagree": 0}, "on_each_pair's_order": {"agree": 2, "disagree": 0, "too_close_to_tell": 1}, "mean_difference": 0.0433, "mean_absolute_difference_as_percent_of_the_mean_size": 5.8, "mean_absolute_difference_in_changes_between_members_as_percent_of_their_mean_size": 18.2}, "rev-vdW-DF2 against r²SCAN+rVV10": {"on_each_member's_sign": {"agree": 3, "disagree": 0}, "on_each_pair's_order": {"agree": 2, "disagree": 0, "too_close_to_tell": 1}, "mean_difference": 0.0767, "mean_absolute_difference_as_percent_of_the_mean_size": 10.2, "mean_absolute_difference_in_changes_between_members_as_percent_of_their_mean_size": 18.2}, "ωB97M-V against r²SCAN+rVV10": {"on_each_member's_sign": {"agree": 3, "disagree": 0}, "on_each_pair's_order": {"agree": 2, "disagree": 0, "too_close_to_tell": 1}, "mean_difference": 0.07, "mean_absolute_difference_as_percent_of_the_mean_size": 9.3, "mean_absolute_difference_in_changes_between_members_as_percent_of_their_mean_size": 27.3}, "RPBE against r²SCAN+rVV10": {"on_each_member's_sign": {"agree": 3, "disagree": 0}, "on_each_pair's_order": {"agree": 2, "disagree": 0, "too_close_to_tell": 1}, "mean_difference": 0.503, "mean_absolute_difference_as_percent_of_the_mean_size": 66.8, "mean_absolute_difference_in_changes_between_members_as_percent_of_their_mean_size": 63.6}}}, {"quantity": "the reaction energy, in eV", "methods_and_checks": [{"for": ["Hf", "Zr"], "about": "Plane-wave PAW DFT on slabs in the DFT code, with no zero-point terms. A learned potential proposed the structures, r²SCAN+rVV10 converged them, and any other method is a single point on those. This sort of step missed our check against measurements. Against 4 measured apparent activation energies, of silanes with silica's OH and of water with Al–CH₃, with zero-point terms added, r²SCAN+rVV10 was off by 0.27 eV on average (31% of their mean size), and too low in 2. On the same structures the error was 0.26 eV (30%) in HSE06-D3(BJ), 0.28 eV (33%) in rev-vdW-DF2, 0.48 eV (56%) in RPBE. Of 5 differences over 0.3 eV between those cases, r²SCAN+rVV10 had the right sign in 3, and was off by 0.45 eV (55%) on average. One reference was measured in supercritical CO₂, and one is our slope through two measured rates. No barrier of a metal precursor, or on a nitride, was checked. As a rough test of energies, one molecule's ligand exchanges in r²SCAN+rVV10 released this share of a whole cycle's measured heat, which includes the film's condensation: 72% for Al₂O₃. RPBE has no dispersion term, so can put a state that dispersion binds, as it does a large adsorbed molecule, far too high. The methods' agreement is therefore also counted without it."}, {"for": ["V"], "about": "Plane-wave PAW DFT on slabs in the DFT code, with no zero-point terms. A learned potential proposed the structures, r²SCAN+rVV10 converged them, and any other method is a single point on those. This sort of step missed our check against measurements. Against 4 measured apparent activation energies, of silanes with silica's OH and of water with Al–CH₃, with zero-point terms added, r²SCAN+rVV10 was off by 0.27 eV on average (31% of their mean size), and too low in 2. On the same structures the error was 0.26 eV (30%) in HSE06-D3(BJ), 0.28 eV (33%) in rev-vdW-DF2, 0.48 eV (56%) in RPBE. Of 5 differences over 0.3 eV between those cases, r²SCAN+rVV10 had the right sign in 3, and was off by 0.45 eV (55%) on average. One reference was measured in supercritical CO₂, and one is our slope through two measured rates. No barrier of a metal precursor, or on a nitride, was checked. As a rough test of energies, one molecule's ligand exchanges in r²SCAN+rVV10 released this share of a whole cycle's measured heat, which includes the film's condensation: 72% for Al₂O₃. RPBE has no dispersion term, so can put a state that dispersion binds, as it does a large adsorbed molecule, far too high. The methods' agreement is therefore also counted without it. A value “on a cluster” is a hybrid's on the slab, corrected to the named method on a cluster that is cut from it, and so isn't independent of that hybrid's."}], "members": [{"member": "Hf", "note": "Its own record lists a doubt.", "r²SCAN+rVV10": -0.62, "HSE06-D3(BJ)": -0.59, "rev-vdW-DF2": -0.6, "RPBE": -1.2, "ωB97M-V": -0.58}, {"member": "V", "note": "Its own record lists a doubt.", "r²SCAN+rVV10": -0.39, "HSE06-D3(BJ)": -0.39, "rev-vdW-DF2": -0.35, "RPBE": -0.95, "ωB97M-V": -0.39}, {"member": "Zr", "r²SCAN+rVV10": -0.63, "HSE06-D3(BJ)": -0.6, "rev-vdW-DF2": -0.61, "RPBE": -1.2, "ωB97M-V": -0.62}], "agreement": {"margin": 0.03, "all methods but RPBE": {"on_each_member's_sign": {"agree": 3, "disagree": 0}, "on_each_pair's_order": {"agree": 2, "disagree": 0, "too_close_to_tell": 1}}, "all methods": {"on_each_member's_sign": {"agree": 3, "disagree": 0}, "on_each_pair's_order": {"agree": 2, "disagree": 0, "too_close_to_tell": 1}}, "HSE06-D3(BJ) against r²SCAN+rVV10": {"on_each_member's_sign": {"agree": 3, "disagree": 0}, "on_each_pair's_order": {"agree": 2, "disagree": 0, "too_close_to_tell": 1}, "mean_difference": 0.02, "mean_absolute_difference_as_percent_of_the_mean_size": 3.7, "mean_absolute_difference_in_changes_between_members_as_percent_of_their_mean_size": 12.5}, "rev-vdW-DF2 against r²SCAN+rVV10": {"on_each_member's_sign": {"agree": 3, "disagree": 0}, "on_each_pair's_order": {"agree": 2, "disagree": 0, "too_close_to_tell": 1}, "mean_difference": 0.0267, "mean_absolute_difference_as_percent_of_the_mean_size": 4.9, "mean_absolute_difference_in_changes_between_members_as_percent_of_their_mean_size": 8.3}, "ωB97M-V against r²SCAN+rVV10": {"on_each_member's_sign": {"agree": 3, "disagree": 0}, "on_each_pair's_order": {"agree": 2, "disagree": 0, "too_close_to_tell": 1}, "mean_difference": 0.0167, "mean_absolute_difference_as_percent_of_the_mean_size": 3.0, "mean_absolute_difference_in_changes_between_members_as_percent_of_their_mean_size": 16.7}, "RPBE against r²SCAN+rVV10": {"on_each_member's_sign": {"agree": 3, "disagree": 0}, "on_each_pair's_order": {"agree": 2, "disagree": 0, "too_close_to_tell": 1}, "mean_difference": -0.57, "mean_absolute_difference_as_percent_of_the_mean_size": 104.3, "mean_absolute_difference_in_changes_between_members_as_percent_of_their_mean_size": 8.3}}}]}